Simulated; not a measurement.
{"formula": "Cs2U3OsO12", "space_group": "R-3m", "property": "relaxed structure and formation energy", "method": {"name": "r²SCAN", "program": "dft", "known_error": "On compounds of Pa to Cm in our tests, with or without rVV10, it missed over 50 measured formation enthalpies by 0.07 to 0.08 eV per atom and 147 volumes by 2.2% on average. Its competing phases and elements may have used any of our builds. Put on one zero, their energies agreed within 0.13 meV per atom in nine of ten, but about one magnetic run in fifty ended in another state."}, "notes": ["A learned potential took the relaxation's first steps, and DFT finished it. No distortion of lower symmetry was looked for, except any that an order of spins or orbitals brings, so the crystal may be unstable against one.", "The values with spin–orbit coupling rest on a further run, with no atom moved and the spins started along c. All the others leave it out. With Pa to Cm we haven't tested the coupling's effect on the formation energy against measurement, and it can differ much between functionals and between programs.", "The hull is built from a list of measured and predicted phases of these elements, in the same method. Most of those were relaxed by a learned potential and then loosely by DFT, which in a few left the potential's cell as it was.", "In our tests the cohesive energies of 22 transition metals missed by 0.4 eV per atom on average, and a compound carries its elements' errors in proportion.", "In our tests the cohesive energies of Th to Cm missed by up to 1 eV per atom.", "The states at the Fermi level are averaged over about 0.1 eV.", "A label such as O1 counts that element's sites, in the structure's order.", "The formation energy is relative to bcc Cs, α-U, hcp Os and O₂ molecules.", "Our list of phases has no other structure of this formula, so none was compared.", "A partly filled 5f shell has several states in r²SCAN, and a calculation can end in one that is up to 0.1 eV per atom above the lowest, with another gap and another ranking of the magnetic orders.", "The moments on uranium are the spins alone, without the orbital moment, which opposes the spin and is usually as large or larger. The real moments on uranium, and their order, may be quite different, or they may vanish.", "Uranium has no stable isotope, so this crystal is radioactive.", "Without a U, r²SCAN can turn an insulating oxide or halide with moments into a metal.", "The magnetic orders were compared without spin–orbit coupling, which is strong on Os, and can change which is lowest.", "r²SCAN can give a metal moments that are too large, or that the real one lacks, and can choose the wrong order."], "caution": "Some of these results are doubtful; see the notes after them.", "structure": {"cell": {"a": 7.861, "c": 18.331}, "sites": [["Cs", "6c", 0, 0, 0.3716], ["U", "9d", 0.5, 0, 0.5], ["Os", "3a", 0, 0, 0], ["O", "18h", 0.1174, 0.8826, 0.9403], ["O", "18h", 0.1273, 0.8727, 0.1939]], "relaxed_in": "r²SCAN", "before_relaxation": {"source": "a calculated one from the Alexandria database", "space_group": "R-3m", "cell": {"a": 7.932, "c": 18.389}, "sites": [["Cs", "6c", 0, 0, 0.3726], ["U", "9d", 0.5, 0, 0.5], ["Os", "3a", 0, 0, 0], ["O", "18h", 0.1177, 0.8823, 0.9383], ["O", "18h", 0.127, 0.873, 0.1935]]}}, "values": {"formation_energy_eV_per_atom": -2.765, "energy_above_hull_meV_per_atom": 20, "cohesive_energy_eV_per_atom": 6.1, "band_gap_eV": 0.0, "states_at_fermi_level_per_eV_per_atom": 0.51, "unenhanced_sommerfeld_coefficient_mJ_per_K2_per_mol_of_atoms": 1.21, "density_g_per_cm3": 6.92, "volume_Å3_per_atom": 18.17, "magnetic_order": "antiferromagnetic", "kind_of_order_is_decided_in_this_method": false, "net_moment_μB_per_formula_unit": 0.0, "formation_energy_with_spin_orbit_eV_per_atom": -2.808, "band_gap_with_spin_orbit_eV": 0.0, "states_at_fermi_level_with_spin_orbit_per_eV_per_atom": 0.48, "dimensions_of_bonding": 3, "is_polar": false, "nearest_neighbours_Å": {"Os–O": 1.94, "U–O": 2.07, "Cs–O": 3.36}, "neighbours": {"Cs": "9 O (3 at 3.36, 3 at 3.45 and 3 at 3.69 Å) [9 more O at 4.00 to 4.01 Å]", "U": "6 O (2 at 2.07 and 4 at 2.11 Å) [UO₆ octahedron]", "Os": "6 O at 1.94 Å [OsO₆ octahedron]", "O1": "1 Os at 1.94 Å, 1 U at 2.07 Å and 1 Cs at 3.45 Å", "O2": "2 U at 2.11 Å (137° apart) and 2 Cs at 3.36 and 3.69 Å"}, "shortest_distances_of_other_pairs_Å": {"U–Os": 3.81, "U–U": 3.93}, "lowest_mixture_of_other_formulas": [{"formula": "CsUOsO6", "space_group": "Imma", "share_of_atoms": 0.5, "formation_energy_eV_per_atom": -2.32, "structure_is_from": "Alexandria"}, {"formula": "CsU2O6", "space_group": "R-3", "share_of_atoms": 0.5, "formation_energy_eV_per_atom": -3.25, "structure_is_from": "the Materials Project"}], "energy_above_that_mixture_meV_per_atom": 20}, "notes_on_the_results": {"notes": ["Through its 6 O, U shares corners with 4 U (U–O–U 137°) and 2 Os. Through its 6 O, Os shares corners with 6 U. That count leaves out Cs.", "The magnetic order is undecided, since the lowest states are too close to rank with confidence.", "In its magnetic order, a distortion strains the crystal by up to 0.3% and shifts atoms by up to 0.03 Å, which is averaged out in the structure that is given. Before that averaging, 1/3 of U has 6 O (2 at 2.07 and 4 at 2.08 Å) and 2/3 has 6 O (2 at 2.07, 2 at 2.11 and 2 at 2.15 Å).", "Any gap is under 0.05 eV. Its Fermi level lies less than 0.1 eV above a gap of about 0.6 eV, with 2 electrons between them for every 36 atoms, and less than 0.1 eV below a gap of about 0.3 eV, with 2 holes between them for every 36 atoms. r²SCAN puts the filled 5f levels of uranium too high and the empty ones too low, which can close a gap."]}, "run_times": {"relaxation_and_ground_state": ["The learned potential PET-OMat, first guess at the structure, which DFT may not use (18 atoms): 11 s on 4 vCPUs (AMD EPYC).", "r²SCAN single point, 4 runs (18 atoms): from 7 s (108 k-points, light settings) to 29 s (4×4×4 k-mesh, spin-polarised, light settings) on 4 vCPUs, summing to 59 s.", "r²SCAN single point, 18 runs (spin-polarised): from 6 s (18 atoms, 128 k-points, light settings) to 8.2 min (72 atoms, 64 k-points, light settings) on 16 vCPUs, summing to 23 min.", "r²SCAN relaxation, 7 runs (spin-polarised): from 1.8 min (18 atoms, 5×5×5 k-mesh, 6 steps) to 21 min (36 atoms, 160 k-points, 3 steps) on 16 vCPUs (Intel Xeon), summing to 80 min.", "r²SCAN single point with band energies (36 atoms, 160 k-points, bands at 133 k-points, spin-polarised): 10 min on 16 vCPUs (Intel Xeon).", "r²SCAN single point with density of states (36 atoms, 36 k-points, 288-point k-mesh for the density of states, spin-polarised): 4.5 min on 16 vCPUs (Intel Xeon).", "r²SCAN+SOC single point with density of states (36 atoms, 36 k-points, 288-point k-mesh for the density of states): 47 min on 16 vCPUs (Intel Xeon).", "Together these used 44 vCPU-hours."]}}